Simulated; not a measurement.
{"formula": "CsScUSe5", "space_group": "Cmcm", "property": "a calculation that gave no result", "of": {"calculation": "a slab", "settings": {"faces": 3, "most_electrons": 3000, "hybrid_electrons": 1200, "states": true, "thickness": 12, "hybrid": true}, "face": "(0 4 1)"}, "method": {"name": "a slab, for the crystal as relaxed in r²SCAN+rVV10", "program": "dft"}, "notes": ["The remaining notes are on the crystal's structure and ground state.", "A partly filled 5f shell has several states in r²SCAN, and a calculation can end in one that is up to 0.1 eV per atom above the lowest, with another gap and another ranking of the magnetic orders.", "The ground state's moments on uranium are the spins alone, without the orbital moments that spin–orbit coupling brings. The real moments on uranium, and their order, may be quite different, or they may vanish.", "r²SCAN puts the filled 5f levels of uranium too high and the empty ones too low, so the real gap may be much wider than r²SCAN's.", "r²SCAN+rVV10 can choose the wrong magnetic order, or give one to a crystal that really has none."], "structure": {"cell": {"a": 4.016, "b": 21.453, "c": 10.66}, "sites": [["Cs", "4c", 0, 0.1605, 0.25], ["Sc", "4a", 0, 0, 0], ["U", "4c", 0, 0.382, 0.25], ["Se", "4c", 0, 0.9794, 0.25], ["Se", "8f", 0, 0.2018, 0.6391], ["Se", "8f", 0, 0.4152, 0.5162]], "relaxed_in": "r²SCAN+rVV10", "starting_structure": "a calculated one from the Materials Project"}, "ground_state": {"method": "r²SCAN+rVV10", "program": "dft", "energy_above_hull_meV_per_atom": 0, "magnetic_order": "antiferromagnetic"}, "notes_on_the_results": {"notes": ["The slab of (0 4 1) gave no values. A run needed more time or memory than it was given."]}, "run_times": {"this_calculation": ["The learned potential PET-OMat, first guess at the structure, which DFT may not use (32 atoms): 7 s on 4 vCPUs (AMD EPYC).", "The learned potential PET-OMat, screening and relaxations of candidate slabs, 5 runs: from 9 s (at most 96 atoms) to 4.6 min (at most 140 atoms, 4 faces) on 16 vCPUs (AMD EPYC), summing to 16 min.", "r²SCAN+rVV10 relaxation in a fixed cell, 2 runs (9 k-points, spin-polarised, cell with vacuum, 5 steps): 2.0 min (64 atoms) and 2.8 min (32 atoms) on 16 vCPUs.", "r²SCAN+rVV10 single point, 6 runs (spin-polarised): from 66 s (32 atoms, 4 k-points, cell with vacuum) to 5.1 min (64 atoms, 12 k-points, cell with vacuum) on 16 vCPUs (Intel Xeon), summing to 16 min.", "r²SCAN+rVV10 single point, 2 runs (spin-polarised, cell with vacuum): 96 min (160 atoms, 8 k-points) and 2.5 h (192 atoms, 4 k-points) on 32 vCPUs (Intel Xeon).", "r²SCAN+rVV10 single point with band energies, 3 runs (spin-polarised): from 94 s (32 atoms, 12 k-points, bands at 1 k-point) to 6.2 min (64 atoms, 12 k-points, bands at 14 k-points, cell with vacuum) on 16 vCPUs (Intel Xeon), summing to 11 min.", "HSE06 single point with band energies, 2 runs (32 atoms, 6 k-points, bands at 2 k-points, spin-polarised): 12 to 21 min each on 32 vCPUs (Intel Xeon).", "PBEsol+U single point, 2 runs (32 atoms, 4 k-points, spin-polarised): 46 to 71 s each on 4 vCPUs (AMD EPYC).", "PBEsol+U search for the lowest filling of the orbitals (32 atoms, 4 k-points, spin-polarised, light settings): 3.7 min on 16 vCPUs (AMD EPYC).", "HSE06 single point, with its SCF unconverged, 2 runs (32 atoms, 4 k-points, spin-polarised, cell with vacuum): 13 to 22 min each on 16 vCPUs (Intel Xeon).", "r²SCAN+rVV10 single point, out of memory, 2 runs (spin-polarised, cell with vacuum): 15 s (160 atoms, 21 k-points) and 32 s (192 atoms, 14 k-points) on 16 vCPUs.", "Together these used 171 vCPU-hours."]}}